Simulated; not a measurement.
{"compound": "BCl3", "formula": "BCl3", "g_per_mol": 117.2, "smiles": "ClB(Cl)Cl", "crystal": "The start is a measured structure (Lipscomb and Atoji, 1957, doi:10.1063/1.1743667; COD 1511048). As it's used here, it's in P6_3/m and is made of molecules, with 2 BCl3 in a primitive cell.", "method": "Plane-wave PAW DFT in VASP 6.6.1, at 520 eV, without spin–orbit coupling. rev-vdW-DF2 relaxed the crystal, with its cell and in its starting symmetry unless a mode at Γ proved clearly unstable, and the free molecule. r²SCAN-D4, r²SCAN+rVV10 and, in all but the dearest crystals, PBE0-D4 are single points on those structures. The compound is taken to stay this crystal and to evaporate whole: melting, other crystal forms, the loss of a ligand and decomposition weren't calculated, so a value doesn't show that it can be sublimed. Each molecule is in a cube that keeps it over 9 Å from its images, with a dipole correction. The crystal's k-mesh is 3×3×3 for its energies, in a primitive cell of 6.0×6.0×6.4 Å. PBE0's exact exchange is cut off at 7 Å in both phases. No larger or smaller molecule was tried in the vapour. Every method shares rev-vdW-DF2's harmonic vibrations. The crystal has no thermal expansion or disorder, which overstates the entropy of sublimation and the pressure. The gas is ideal, with one conformer and any mirror image. Above its melting point the real pressure is the liquid's, which is lower. The vibrations come from finite differences, of 0.015 Å in the gas and 0.015 Å in the crystal, in a cell of 168 atoms at one k-point, with Phonopy and no dipole–dipole correction. Imaginary modes count as real, and none as under 8 cm⁻¹.", "known_errors": ["In a check against measurements, rev-vdW-DF2 met our marks for enthalpies and temperatures, but missed our mark for changes between like compounds. They're mostly halides, carbonyls, cyclopentadienyls and β-diketonates, with no amide or alkoxide. Some vibrations, single points and gases' shapes were redone after its first scores.", "On 69 measured crystals the enthalpy's mean error was 13% in rev-vdW-DF2, 13% in r²SCAN-D4, 19% in r²SCAN+rVV10 and 11% in PBE0-D4, with biases of +8%, +3%, +17% and +3%. Part of that is the measurements', as two of one compound differ by 13% on average, in the 39 that have several. In rev-vdW-DF2 the change between 92 like pairs was off by 14 kJ/mol (81% of its mean size), with the right sign in 40 of the 53 changes of 10 kJ/mol or more.", "On 29, the kelvins at which a measured pressure is reached were off by 8%, 12%, 8% and 12%, in that order of methods, and the pressures by a mean 1.0, 1.6, 1.0 and 1.7 powers of ten. For the 16 metal-organics, hypothetical packings included, log10 of the calculated pressure over the measured one averaged +1.2, +1.9, +0.1 and +2.4, and 9 M(acac)3's entropies of sublimation were 12 to 20% too high, which r²SCAN+rVV10's high enthalpies offset.", "Hypothetical packings were off by 24% in 25 enthalpies and 15% in 6 temperatures, in rev-vdW-DF2. The worst temperature, ZrBr4's, was off by -44%.", "A second DFT program, our DFT code, repeated 44 early crystals' static energies on the same structures. It differed by a mean 1.5% in r²SCAN+rVV10, but was always lower in rev-vdW-DF2: by 4 to 7% for compounds with carbon, and by up to 18% for halides.", "In small crystals, 680 eV (six tested) or finer grids (five) moved the static energies by 0.6% at most. Another 3 Å on the least vacuum and the mesh's least repeat (eleven) moved them by up to 0.3%, or 2% in SbI3. A larger cell for the vibrations moved six crystals' entropies by up to 1.6%, and their lowest optical modes by up to 7%, but in 39 whose first cell had forces of over 0.04 eV/Å it moved the entropy by up to 6%, and in 17 of those a low mode by 10 to 58%. ", "For a random 30 early molecules of over 35 atoms, a longer search of the gas's shapes, from another seed, gained at most 0.6 kJ/mol (0.3% of the static energy). "], "spin": {"net_unpaired_electrons": "0", "about": "No other spin of the crystal's own molecule was calculated."}, "sublimation": [{"change": "BCl3, crystal → BCl3, gas", "static_energy_kJ_per_mol": {"rev-vdW-DF2": 41.4, "r²SCAN-D4": 36.0, "r²SCAN+rVV10": 41.6, "PBE0-D4": 39.6, "range": "5.6 kJ/mol, 14% of their mean size"}, "enthalpy_at_298_K_kJ_per_mol": {"rev-vdW-DF2": 36.5, "r²SCAN-D4": 31.1, "r²SCAN+rVV10": 36.7, "PBE0-D4": 34.7, "range": "5.6 kJ/mol, 16% of their mean size"}, "entropy_at_298_K_and_1_bar_J_per_mol_K": 152, "zero_point_change_kJ_per_mol": -1.9}], "vapour_pressure_over_the_crystal": {"°C": [-150, -100, -50, 25], "log10_Pa": {"rev-vdW-DF2": [-3.0, 1.8, 4.3, 6.5], "r²SCAN-D4": [-0.7, 3.4, 5.6, 7.5], "r²SCAN+rVV10": [-3.1, 1.7, 4.3, 6.5], "PBE0-D4": [-2.3, 2.3, 4.8, 6.8], "range": [2.4, 1.7, 1.3, 1.0]}, "K_at_which_it_is_133_Pa_(1_Torr)": {"rev-vdW-DF2": 179, "r²SCAN-D4": 154, "r²SCAN+rVV10": 179, "PBE0-D4": 171, "range": "25 K, 15% of their mean size"}}, "parts_of_the_first_static_energy_kJ_per_mol": {"parting_the_rigid_molecules_in_rev-vdW-DF2": 41.4, "their_relaxing_in_the_gas_in_rev-vdW-DF2": 0.0, "the_D4_term_of_r²SCAN-D4": 21.6, "the_D4_term_of_PBE0-D4": 44.6}, "in_rev-vdW-DF2": {"mean_bonds_Å": {"measured": {"B–Cl": 1.758}, "relaxed_crystal": {"B–Cl": 1.745}, "gas": {"B–Cl": 1.744}}, "crystal": {"density_g_per_cm3": 1.916, "short_contacts_between_molecules_Å": {"Cl···Cl": 3.62, "Cl···B": 3.92}, "lowest_optical_modes_at_Γ_cm-1": "41 41 56 56 60 69 74 74 89 250 250 250", "space_group": "P6_3/m", "hall_symbol": "-P 6c", "cell_Å_and_degrees": [6.043, 6.043, 6.423, 90.0, 90.0, 120.0], "fractional_sites": "Cl 0.0539 0.3693 0.2500; B 0.3333 0.6667 0.2500"}, "gas": {"BCl3": {"search": "The learned potential OrbMol-v2 relaxed 8 shaken starts, with any groups turned, and no other isomer tried. DFT relaxed the shape that it has in the crystal's start, and the potential's lowest. They ended within 0.3 kJ/mol.", "dipole_D": 0.0, "symmetry_within_0.3_Å": {"symmetry_number": 6}, "lowest_modes_cm-1": "245 245 440 458 928 928", "structure_Å": "Cl -1.374 -0.700 -0.813; Cl 0.397 -0.495 1.624; Cl 0.977 1.195 -0.811; B 0.000 0.000 0.000"}}}, "run_times": ["r²SCAN single point on a molecule, to choose its spin, in VASP (4 atoms): 35 s on 16 vCPUs (AMD EPYC).", "rev-vdW-DF2 relaxation of a crystal and its cell in VASP (8 atoms): 36 s on 16 vCPUs (AMD EPYC).", "rev-vdW-DF2 force constants of a crystal by finite differences in VASP (168 atoms): 3,068 s on 16 vCPUs (AMD EPYC).", "phonons and free energies from the force constants, in Phonopy (8 atoms): 4 s on 4 vCPUs (AMD EPYC).", "single points on a crystal, up to r²SCAN+rVV10, in VASP (8 atoms): 26 s on 16 vCPUs (Intel Xeon).", "single points on a crystal, up to PBE0, in VASP (8 atoms): 125 s on 16 vCPUs (AMD EPYC).", "rev-vdW-DF2 single point on a molecule in its crystal's shape, in VASP (4 atoms): 48 s on 16 vCPUs (Intel Xeon).", "a search of a molecule's shapes, with the learned potential OrbMol-v2 (4 atoms): 14 s on 8 vCPUs (Intel Xeon).", "rev-vdW-DF2 relaxation of a molecule in VASP, 2 runs (4 atoms): 132 to 169 s each on 16 vCPUs (AMD EPYC, Intel Xeon).", "rev-vdW-DF2 force constants of a molecule by finite differences in VASP (4 atoms): 331 s on 16 vCPUs (AMD EPYC).", "single points on a molecule, up to r²SCAN+rVV10, in VASP (4 atoms): 95 s on 16 vCPUs (AMD EPYC).", "single points on a molecule, up to PBE0, in VASP (4 atoms): 56 s on 16 vCPUs (AMD EPYC)."]}